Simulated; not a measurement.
{"what": "the Si 2p and O 1s XPS lines at a defect", "defect": "a vacancy of O", "place": "5.6 Å into the amorphous SiO₂ from interface 1, strained Si₀.₇₅Ge₀.₂₅(001) under SiO₂", "stack": "SiO₂ on strained Si₀.₇₅Ge₀.₂₅(001)", "series": ["XPS lines: the O vacancy in a stack of SiO₂ on strained Si₀.₇₅Ge₀.₂₅(001), by its depth at interface 1, strained Si₀.₇₅Ge₀.₂₅(001) under SiO₂"], "model": "The clean cell has 208 atoms and is 10.9 × 10.9 Å in the plane. It repeats 18 Å of Si₀.₇₅Ge₀.₂₅ and 12 Å of amorphous SiO₂, with no vacuum. In the plane the Si₀.₇₅Ge₀.₂₅ has r²SCAN's lattice constant of Si (a = 5.444 Å). The alloy is ordered, but its atoms that bond to the film's anions are all Si, and so are those that bear H. Its band edges are those of a 16-atom cell of another order, which in r²SCAN lay within 0.06 eV (about 10% of the gap) of the mean of six random 64-atom ones. The film is one small, fully bonded network of about 2.2 g/cm³, which stands in for the glass. The channel's atoms with one, two and three bonds to O number 2, 5 and 2 at interface 1, and 2, 5 and 0 at interface 2. The cell has the bonds of a model of SiO₂ on Si(001). That is one of 48 networks that were annealed by switching bonds under a model of springs, with six H atoms on chosen sorts of site. The learned potential PET-MAD relaxed the lowest, and r²SCAN chose among eight for a low energy, a clean gap, a small field in the channel and a usual density. The cell was aged until 47 anneals and pushes with PET-MAD proposed nothing that r²SCAN put 0.01 eV lower. r²SCAN then relaxed its atoms and its period. A real interface has many local structures, and this is only one. The disorder of so small a cell leaves a built-in field of about 0.5 V/nm in the film, in HSE06, which shifts its levels with depth. The alloy's order has two planes of pure Si and two of half Ge in turn, which a trend with depth will follow. The three planes beside interface 2 have no Ge.", "method": "XPS binding energies by ΔSCF in VASP 6.6.1, with plane waves to 420 eV and PAW potentials, in the screened hybrid HSE06, the meta-GGA r²SCAN and the GGA PBEsol, each self-consistent. A binding energy is the total energy with one core electron taken from one atom, less the ground state's, with the atoms held. The valence electrons relax about the hole. The hole is spherical and has no spin, and the other core electrons are frozen, so there are no multiplets, spin–orbit splittings, satellites or widths. The structures were relaxed beforehand in our DFT code's HSE06. The runs have the one k-point (¼, ¼, ¼). The electron leaves the cell, and the hole's periodic images are removed by this study's own solution of Komsa and Pasquarello's model, with the layers' calculated optical permittivities. That leaves a lone hole at its nearest interface, with the thick layer on each side going on for ever, and with any layer of under 8.5 Å between them as it is. No layer has free carriers. The defect has the lowest form that a search found near its site, from starts that were built by rule or proposed by learned potentials. It's named as it was built, and its bonds show what it became. Only a few of the added and near atoms have a hole. Most near ones were picked for a bond to an added atom or for the largest change of their potential in our DFT code, so they aren't typical. Each charge has the spin that a search for lower electronic states found in our DFT code, and keeps it with the hole. Of the charges that stayed at the defect, those given are up to three that HSE06 has lowest as the Fermi level crosses the gap of Si₀.₇₅Ge₀.₂₅, with the one at its top, and the neutral one of a bare O vacancy. None under −4 was tried, and those over +4 only for some impurities and added protons. The defect's own images are removed by that model too, with static permittivities, and its cell is lined up with the clean stack at the far atoms. The PAW files are Ge_d_GW, H, O and Si_GW. VASP's warning from BRMIX comes once, as a charged cell's run starts from neutral atoms' densities, and is harmless there. Where mixing didn't settle, a run went on by direct minimisation, and any error from FEXCP is that first try's.", "known_errors": "Against measurements, this study's HSE06 values (r²SCAN's at metals) were off on average by 0.32 eV (28.4%) in 55 shifts of atoms at interfaces or defects (with the right sign in 50 of the 51 of 0.3 eV or more), 0.33 eV (12.1%) in 16 shifts between layers (with the right sign in 16 of the 16 of 0.3 eV or more) and 0.42 eV (42% of a typical shift of 1 eV) in 38 lines counted from another element's or from a metal's Fermi level. Our marks are 25% with nine right signs in ten for each of the first two groups, and 0.5 eV for the third. By those, the first misses. Without GeO₂'s values, whose miss led us to change Ge's PAW file, the first group was 0.29 eV (26.6%) off, and the first misses. 49 more measured values have no calculated one. A measured peak's assignment to a bonding is itself often inferred, and some were measured on another shell, as Ga's and Ge's 3d. Of the shifts in the first two groups, Si's 36 were 0.20 eV (10.8%) off; O's 12 were 0.50 eV (32.1%) off. As a test of the frozen core, HSE06's shifts between gas molecules were set against all-electron ΔSCF in PySCF: Si 2p was, on average over 5 shifts, 0.26 eV (12%) too large; O 1s was, on average over 15 shifts, 0.02 eV (1%) off. In r²SCAN, a cell of twice the area moved six shifts in three clean stacks by up to 0.04 eV (4% of a shift of 1 eV), and a 4 × 4 mesh of k-points by up to 0.01. A shift between two layers includes this model's interface dipole. Its error can only be judged from the band offsets, which have the functional's own error too. Over this study's defects the size checks average 0.02, 0.03 and 0.07 eV at charges 0, ±1 and ±2 (about 9, 3 and 6% of the initial-state changes), though far-reaching forms have none. At ±3 and ±4, where few have one, the correction for the defect's images averages 0.4 eV (25%). No higher charge has one, so those are the least sure. ", "conventions": "A shift is positive where the binding energy is higher, and counts from a layer's mean line in the clean stack: Si 2p from that of the Si₀.₇₅Ge₀.₂₅ and O 1s from that of the amorphous SiO₂. A mean line is that of the layer's regular inner atoms, with their mean initial state and the mean screening of up to three of them. A shift's initial-state part is that of the core's Kohn–Sham level in the ground state, and its final-state part is the rest, which comes from how the hole is screened. Each binding energy is calculated as a difference from the same line in a gas, and put on an absolute scale by the measured Si 2p at 107.3 eV in SiH₄ (as given in Ozaki, arXiv:1607.05544, 2016) and O 1s at 539.9 eV in H₂O (as given in Huang, J. Chem. Theory Comput., 20, 7990, 2024). A shift uses no measured value. The valence edge of Si₀.₇₅Ge₀.₂₅ is its bulk's, at the layer's middle in the clean stack, in each functional's own bands, and a crystal's includes spin–orbit coupling. Its distance from this cell's last filled level is our DFT code's, with r²SCAN's for PBEsol. A measurement from the Fermi level is higher by that level's height over the edge. An IAO charge is an atom's charge in our DFT code's intrinsic atomic orbitals, in HSE06, without the hole. Atoms keep their numbers in the clean stack. A depth counts from the plane that divides two layers, which an interface's own atoms can lie on either side of. Both interfaces are strained Si₀.₇₅Ge₀.₂₅(001) under SiO₂. Added atoms follow the last. A change is an atom's binding energy with the defect, less its own in the clean stack. Places in Å count from the defect's centre, with z across the layers. A size check is what a cell of twice the area, relaxed again, would add to a line's initial-state part, going by the potential at that atom in our DFT code's HSE06. The values don't include it.", "mean_lines_of_the_clean_stack": [{"line": "Si 2p", "layer": "Si₀.₇₅Ge₀.₂₅", "inner_atoms": 56, "of_which_a_hole_counts_in_the_mean": 1, "shift_eV": "the zero", "Si 2p binding energy from the valence edge of Si₀.₇₅Ge₀.₂₅, eV": {"HSE06": 99.41, "r²SCAN": 99.53, "PBEsol": 99.84}, "standard_deviation_of_their_initial_state_shifts_in_PBEsol_eV": 0.09, "slope_of_the_layer's_initial_state_shifts_along_z_in_PBEsol_eV_per_nm": -0.04, "part of the line that is screening by the other layers, in the continuum model, eV": 0.02}, {"line": "Si 2p", "layer": "amorphous SiO₂", "inner_atoms": 17, "of_which_a_hole_counts_in_the_mean": 3, "shift_eV": {"HSE06": 4.19, "r²SCAN": 4.3, "PBEsol": 3.9}, "Si 2p binding energy from the valence edge of Si₀.₇₅Ge₀.₂₅, eV": {"HSE06": 103.6, "r²SCAN": 103.83, "PBEsol": 103.75}, "standard_deviation_of_their_initial_state_shifts_in_PBEsol_eV": 0.22, "slope_of_the_layer's_initial_state_shifts_along_z_in_PBEsol_eV_per_nm": 0.67, "part of the line that is screening by the other layers, in the continuum model, eV": -0.24}, {"line": "O 1s", "layer": "amorphous SiO₂", "inner_atoms": 28, "of_which_a_hole_counts_in_the_mean": 3, "shift_eV": "the zero", "O 1s binding energy from the valence edge of Si₀.₇₅Ge₀.₂₅, eV": {"HSE06": 532.59, "r²SCAN": 532.88, "PBEsol": 533.03}, "standard_deviation_of_their_initial_state_shifts_in_PBEsol_eV": 0.15, "slope_of_the_layer's_initial_state_shifts_along_z_in_PBEsol_eV_per_nm": 0.67, "part of the line that is screening by the other layers, in the continuum model, eV": -0.24}], "the_same_atoms_in_the_clean_stack": [{"atom": "Si137", "place": "4.4 Å into the amorphous SiO₂ from interface 1", "bonds_angstrom": {"O198": 1.611, "O153": 1.619, "O193": 1.623, "O201": 1.624}, "iao_charge": 1.85, "Si 2p shift, eV": {"HSE06": 4.16, "r²SCAN": 4.26, "PBEsol": 3.84}, "parts_of_PBEsol's_shift_eV": {"initial_state": 1.63, "final_state": 2.21}}, {"atom": "Si118", "place": "5.3 Å into the amorphous SiO₂ from interface 2", "bonds_angstrom": {"O176": 1.593, "O153": 1.617, "O159": 1.625, "O194": 1.626}, "iao_charge": 1.86, "Si 2p shift, eV": {"HSE06": 4.33, "r²SCAN": 4.43, "PBEsol": 4.03}, "parts_of_PBEsol's_shift_eV": {"initial_state": 1.63, "final_state": 2.4}}, {"atom": "O198", "place": "4.2 Å into the amorphous SiO₂ from interface 1", "bonds_angstrom": {"Si117": 1.609, "Si137": 1.611}, "bond_angles_degrees": [147], "iao_charge": -0.93, "O 1s shift, eV": {"HSE06": -0.23, "r²SCAN": -0.22, "PBEsol": -0.23}, "parts_of_PBEsol's_shift_eV": {"initial_state": -0.11, "final_state": -0.12}}], "with_the_defect": [{"charge": "0", "net_spin_moment_mu_B": 0, "Fermi levels at which our DFT code's HSE06 has it lowest of the charges that stayed at the defect, in eV over the valence edge of Si₀.₇₅Ge₀.₂₅ where that layer comes nearest, in a gap of 0.91 eV": [0.0, 0.91], "place": "5.6 Å into the amorphous SiO₂ from interface 1", "new_bonds_angstrom": {"Si118–Si137": 2.52}, "atoms_with_a_hole": [{"atom": "Si137", "which": "1.3 Å from the defect's centre", "place": "4.7 Å into the amorphous SiO₂ from interface 1", "bonds_angstrom": {"O198": 1.631, "O193": 1.637, "O201": 1.648, "Si118": 2.52}, "iao_charge": 1.4, "Si 2p shift, eV": {"HSE06": 3.57, "r²SCAN": 3.6, "PBEsol": 3.26}, "parts_of_PBEsol's_shift_eV": {"initial_state": 1.59, "final_state": 1.67}, "change_eV": {"HSE06": -0.59, "r²SCAN": -0.66, "PBEsol": -0.59}, "parts_of_PBEsol's_change_eV": {"initial_state": -0.04, "final_state": -0.55}, "size_check_eV": 0.0}, {"atom": "Si118", "which": "1.3 Å from the defect's centre", "place": "5.6 Å into the amorphous SiO₂ from interface 2", "bonds_angstrom": {"O176": 1.612, "O194": 1.644, "O159": 1.651, "Si137": 2.52}, "iao_charge": 1.4, "Si 2p shift, eV": {"HSE06": 3.71, "r²SCAN": 3.75, "PBEsol": 3.4}, "parts_of_PBEsol's_shift_eV": {"initial_state": 1.61, "final_state": 1.79}, "change_eV": {"HSE06": -0.62, "r²SCAN": -0.68, "PBEsol": -0.63}, "parts_of_PBEsol's_change_eV": {"initial_state": -0.02, "final_state": -0.61}, "size_check_eV": -0.02}, {"atom": "O198", "which": "2.3 Å from the defect's centre", "place": "4.5 Å into the amorphous SiO₂ from interface 1", "bonds_angstrom": {"Si117": 1.62, "Si137": 1.631}, "bond_angles_degrees": [147], "iao_charge": -0.93, "O 1s shift, eV": {"HSE06": -0.31, "r²SCAN": -0.31, "PBEsol": -0.32}, "parts_of_PBEsol's_shift_eV": {"initial_state": 0.04, "final_state": -0.36}, "change_eV": {"HSE06": -0.08, "r²SCAN": -0.09, "PBEsol": -0.09}, "parts_of_PBEsol's_change_eV": {"initial_state": 0.15, "final_state": -0.24}, "size_check_eV": -0.01}], "near_atoms_angstrom": {"Si118": [0.68, 0.13, 1.06], "Si137": [-0.56, -0.74, -0.95], "O176": [2.12, 0.66, 0.56], "O198": [-2.04, -0.08, -1.13], "O159": [0.06, 1.33, 2.01], "O193": [-0.72, -2.33, -0.6], "O194": [0.94, -1.17, 2.04], "O201": [0.09, -0.58, -2.46], "Si140": [-0.92, 2.56, 2.46], "O179": [1.63, 2.83, -1.79], "Si117": [-3.02, 0.79, -2.08], "Si132": [-1.53, -3.43, 0.29], "O180": [-2.44, -2.61, 1.34], "Si121": [3.67, 1.06, 0.53], "O143": [-2.4, 1.88, 2.37], "O206": [-2.73, 2.35, -1.75], "Si116": [1.19, -1.75, 3.53]}, "PBEsol's initial-state changes of the near atoms' lines, with no hole, eV": {"Si118 2p": -0.02, "Si137 2p": -0.04, "O176 1s": 0.13, "O198 1s": 0.15, "O159 1s": 0.1, "O193 1s": 0.03, "O194 1s": 0.02, "O201 1s": 0.03, "Si140 2p": 0.16, "O179 1s": 0.05, "Si117 2p": 0.09, "Si132 2p": 0.0, "O180 1s": 0.0, "Si121 2p": 0.08, "O143 1s": 0.02, "O206 1s": -0.01, "Si116 2p": 0.07}}], "agreement_of_the_functionals_on_the_changes": {"margin": 0.1, "all methods": {"on_each_atom's_sign": {"agree": 2, "disagree": 0, "too_close_to_tell": 1}, "on_each_pair's_order": {"agree": 2, "disagree": 0, "too_close_to_tell": 1}}, "r²SCAN against HSE06": {"on_each_atom's_sign": {"agree": 2, "disagree": 0, "too_close_to_tell": 1}, "on_each_pair's_order": {"agree": 2, "disagree": 0, "too_close_to_tell": 1}, "mean_difference": -0.0467, "mean_absolute_difference_as_percent_of_the_mean_size": 10.9, "mean_absolute_difference_in_changes_between_atoms_as_percent_of_their_mean_size": 11.1}, "PBEsol against HSE06": {"on_each_atom's_sign": {"agree": 2, "disagree": 0, "too_close_to_tell": 1}, "on_each_pair's_order": {"agree": 2, "disagree": 0, "too_close_to_tell": 1}, "mean_difference": -0.00667, "mean_absolute_difference_as_percent_of_the_mean_size": 1.6, "mean_absolute_difference_in_changes_between_atoms_as_percent_of_their_mean_size": 1.9}}, "median minutes for one hole on 32 CPUs, with each functional starting from the last one's orbitals": {"PBEsol": 3.5, "r²SCAN": 4.1, "HSE06": 18.9}, "run_times": ["single points of the ground state in VASP, in PBEsol, then r²SCAN, then HSE06, 2 runs (207 to 208 atoms): 1,644 to 2,430 s each on 32 vCPUs (AMD EPYC).", "single points with a core hole in VASP, in PBEsol, then r²SCAN, then HSE06, 13 runs (207 to 208 atoms): 1,120 to 2,847 s each on 32 vCPUs (AMD EPYC, Intel Xeon)."]}